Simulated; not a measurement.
{"formula": "La2AlSi", "space_group": "Pmc2_1", "property": "electric field gradients and quadrupole couplings", "method": {"name": "r²SCAN", "program": "dft", "known_error": "In our tests on 74 crystals, none a known magnet or with a U, 83 quadrupole couplings lay typically 10% from the measured ones, but small ones can be far off, and in four salts with nearly degenerate d orbitals Fe's Mössbauer splittings were mostly 1.6 to 3 times too large."}, "notes": ["The gradients are for atoms at rest. Vzz is the tensor's principal value of largest size. A coupling is the size of eQVzz/h, for the isotope's tabulated quadrupole moment Q (Stone, IAEA, INDC(NDS)-0833, 2021). A site's number counts its element's sites in the structure's order.", "The gradients are those of the magnetic state, whose order, uneven filling of the orbitals or slight distortion can give a site a gradient or an asymmetry that the structure's symmetry forbids. Where it makes a site's atoms differ, the largest is given. An NQR line leaves out the hyperfine field of that order, which would split it.", "The remaining notes are on the crystal's structure and ground state.", "r²SCAN can give a metal moments that are too large, or that the real one lacks, and can choose the wrong order."], "caution": "Some of these results are doubtful; see the notes after them.", "values": {"sites": {"La1": {"Vzz_1e21_V_per_m2": 8.58, "asymmetry": 0.43, "isotope": "139La", "quadrupole_coupling_size_MHz": 42.7, "highest_NQR_line_MHz": 8.98}, "La2": {"Vzz_1e21_V_per_m2": 5.46, "asymmetry": 0.12, "isotope": "139La", "quadrupole_coupling_size_MHz": 27.2, "highest_NQR_line_MHz": 5.82}, "Al": {"Vzz_1e21_V_per_m2": 1.22, "asymmetry": 0.92, "Vzz_axis": "along a", "isotope": "27Al", "quadrupole_coupling_size_MHz": 4.33, "highest_NQR_line_MHz": 1.16}, "Si": {"Vzz_1e21_V_per_m2": -1.26, "asymmetry": 0.72}}}, "structure": {"cell": {"a": 4.171, "b": 6.2, "c": 8.589}, "sites": [["La", "2a", 0, 0.1306, 0], ["La", "2b", 0.5, 0.3556, 0.3572], ["Al", "2a", 0, 0.3645, 0.6502], ["Si", "2b", 0.5, 0.1358, 0.7125]], "relaxed_in": "r²SCAN", "starting_structure": "a guess, made by putting other elements into another crystal's structure, and relaxing or resizing it with learned potentials"}, "ground_state": {"method": "r²SCAN", "program": "dft", "energy_above_hull_meV_per_atom": 6, "magnetic_order": "antiferromagnetic", "kind_of_order_is_decided_in_this_method": false}, "notes_on_the_results": {"notes": ["By Löwdin's projections, Al's p orbital along the axis of Vzz holds 0.66 electrons, and the two across it 0.82 each on average. These counts move charge from anions to cations, so they compare only between sites with like neighbours, and to about 0.03 electron. In our tests an imbalance of under 0.2 electron followed the gradient poorly.", "At La1, La2 and Si, a coarser mesh of k-points may change the gradient by up to a quarter, or by 0.04 × 10²¹ V/m² where it is small.", "Where the asymmetry is near 1, Vzz's sign and axis say little.", "The remaining notes are on the crystal's structure and ground state.", "The crystal lies 6 meV per atom above another structure of this formula, one built by analogy with a form of Pr₂AlSi, in space group Amm2.", "The magnetic order is undecided, since the lowest states are too close to rank with confidence."]}, "run_times": {"this_property": ["r²SCAN single point with electric field gradients, 2 runs (16 atoms, spin-polarised): 43 s (216 k-points) and 79 s (432 k-points) on 16 vCPUs (AMD EPYC).", "r²SCAN single point (16 atoms, 200 k-points, spin-polarised): 75 s on 16 vCPUs (AMD EPYC).", "Together these used 53 vCPU-minutes."]}}